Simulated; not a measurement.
{"formula": "K2NbO2F3", "space_group": "Pnma", "property": "relaxed structure and formation energy", "method": {"name": "r²SCAN", "program": "dft", "known_error": "On oxides and halides in our tests, it missed measured formation enthalpies by 0.07 eV per atom and volumes by 1% on average. Its competing phases and elements may have used any of our builds. Put on one zero, their energies agreed within 0.13 meV per atom in nine of ten, but about one magnetic run in fifty ended in another state."}, "notes": ["The hull is built from a list of measured and predicted phases of these elements, in the same method. Most of those were relaxed by a learned potential and then loosely by DFT, which in a few left the potential's cell as it was.", "In our tests the cohesive energies of 22 transition metals missed by 0.4 eV per atom on average, and a compound carries its elements' errors in proportion.", "A label such as K1 counts that element's sites, in the structure's order.", "The formation energy is relative to bcc K, bcc Nb, O₂ molecules and F₂ molecules.", "Our list of phases has no other structure of this formula, so none was compared.", "In a wide-gap oxide of Ti, V, Nb, Ta, Mo or W, the gap in r²SCAN is typically 0 to 15% below the measured edge of absorption, by our tests."], "values": {"formation_energy_eV_per_atom": -3.106, "energy_above_hull_meV_per_atom": 0, "cohesive_energy_eV_per_atom": 5.16, "band_gap_eV": 3.67, "gap_is_direct": true, "least_direct_gap_eV": 3.67, "density_g_per_cm3": 3.36, "volume_Å3_per_atom": 16.07, "magnetic_order": "none", "dimensions_of_bonding": 3, "is_polar": false, "nearest_neighbours_Å": {"Nb–O": 1.77, "Nb–F": 2.02, "K–F": 2.65}, "neighbours": {"K1": "6 F (2 at 2.66, 2 at 2.68 and 2 at 3.44 Å) and 4 O (2 at 2.92 and 2 at 3.19 Å)", "K2": "6 F (2 at 2.65, 2 at 2.76 and 2 at 2.90 Å) and 4 O (1 at 2.68, 2 at 3.21 and 1 at 3.38 Å) [1 more F at 3.47 Å]", "Nb": "3 O (1 at 1.77 and 2 at 1.94 Å) and 3 F (2 at 2.02 and 1 at 2.19 Å) [NbO₃F₃ octahedron, uneven bonds, angles 80 to 99°]", "O1": "2 Nb at 1.94 Å (180° apart) and 4 K (2 at 3.19 and 2 at 3.21 Å)", "O2": "1 Nb at 1.77 Å and 4 K (1 at 2.68, 2 at 2.92 and 1 at 3.38 Å)", "F1": "1 Nb at 2.19 Å and 4 K (2 at 2.66 and 2 at 2.90 Å)", "F2": "1 Nb at 2.02 Å and 4 K (3 at 2.65 to 2.76 and 1 at 3.44 Å)"}, "shortest_distances_of_other_pairs_Å": {"K–Nb": 3.71, "K–K": 3.75, "Nb–Nb": 3.87}, "lowest_mixture_of_other_formulas": [{"formula": "K3NbOF6", "space_group": "P2_12_12_1", "share_of_atoms": 0.688, "formation_energy_eV_per_atom": -3.228, "structure_is_by_analogy": true}, {"formula": "KNbO3", "space_group": "R3m", "share_of_atoms": 0.312, "formation_energy_eV_per_atom": -2.777, "structure_is_from": "the Materials Project"}], "energy_above_that_mixture_meV_per_atom": -19}, "measured": ["Measured at an unlisted temperature, in space group Pna2_1: a = 7.627 Å, b = 11.853 Å and c = 5.701 Å (Belokoneva et al., New Journal of Chemistry, 2024; COD 7062972). The relaxed volume is 0.2% smaller. The relaxed crystal is more symmetric than the measured one: its cell's shape differs by strains of up to 0.5%, and its atoms are displaced by up to 0.08 Å.", "Measured on K2NbO2F3 (Pna21): volume 16.11 Å³/atom (293 K, diffraction)."], "structure": {"cell": {"a": 7.607, "b": 5.682, "c": 11.902}, "sites": [["K", "4c", 0.016, 0.25, 0.24], ["K", "4c", 0.1444, 0.25, 0.5824], ["Nb", "4c", 0.1398, 0.25, 0.9347], ["O", "4a", 0, 0, 0], ["O", "4c", 0.0473, 0.25, 0.7986], ["F", "4c", 0.2812, 0.25, 0.0947], ["F", "8d", 0.1712, 0.5127, 0.3988]], "relaxed_in": "r²SCAN", "before_relaxation": {"source": "a measured one from the Crystallography Open Database", "space_group": "Pna2_1", "cell": {"a": 7.627, "b": 11.853, "c": 5.701}, "sites": [["K", "4a", 0.0125, 0.2401, 0], ["K", "4a", 0.1434, 0.5825, 0.001], ["Nb", "4a", 0.1393, 0.9377, 0.0012], ["O", "4a", 0.001, 0.995, 0.7511], ["O", "4a", 0.0432, 0.8009, 0.0091], ["F", "4a", 0.175, 0.3962, 0.736], ["F", "4a", 0.1789, 0.394, 0.2646], ["F", "4a", 0.2191, 0.5921, 0.5061]]}}, "notes_on_the_results": {"notes": ["DFT reaches this structure both by itself and after a learned potential has taken the relaxation's first steps. No distortion of lower symmetry was looked for, except any that an order of spins or orbitals brings, so the crystal may be unstable against one.", "The crystal's relaxation began in space group Pna2_1 with 32 atoms in the primitive cell, and ended within 0.03 Å of the higher symmetry of space group Pnma.", "Through its 3 O and 3 F, Nb shares corners with 2 Nb (Nb–O–Nb 180°). That count leaves out K.", "The relaxed crystal is itself among the listed phases, and the Materials Project or the COD lists a sample in its space group.", "No moments survive from a start with parallel spins.", "The band gap is direct, at the zone-boundary point k = (0.5, 0, 0.5). The valence bands are as high at Γ, to within 0.01 eV. The conduction bands are as low at the zone-boundary point k = (0.5, 0, 0), to within 0.01 eV. Here k is in the reciprocal axes of the conventional cell."]}, "run_times": {"relaxation_and_ground_state": ["The learned potential PET-MAD, first guess at the structure, which DFT may not use (32 atoms): 13 s on 4 vCPUs (AMD EPYC).", "r²SCAN single point, 2 runs (32 atoms, 16 k-points, spin-polarised): 52 s each on 4 vCPUs (AMD EPYC).", "r²SCAN relaxation, 3 runs (32 atoms): from 13 s (12 k-points, 5 steps) to 25 s (80 k-points, 2 steps) on 16 vCPUs, summing to 56 s.", "r²SCAN single point with band energies, 2 runs (32 atoms, 16 k-points): 17 s (bands at 29 k-points) and 26 s (bands at 58 k-points) on 16 vCPUs (AMD EPYC).", "Together these used 34 vCPU-minutes."]}}